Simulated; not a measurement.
{"formula": "CoTi2O2(PO4)2", "space_group": "P2_1/c", "property": "electric field gradients and quadrupole couplings", "method": {"name": "r²SCAN+U (U = 2.3 eV on Co and 1.4 eV on Ti)", "program": "dft", "known_error": "In our tests on 74 crystals, none a known magnet or with a U, 83 quadrupole couplings lay typically 10% from the measured ones, but small ones can be far off, and in four salts with nearly degenerate d orbitals Fe's Mössbauer splittings were mostly 1.6 to 3 times too large."}, "notes": ["The gradients are for atoms at rest. Vzz is the tensor's principal value of largest size. A coupling is the size of eQVzz/h, for the isotope's tabulated quadrupole moment Q (Stone, IAEA, INDC(NDS)-0833, 2021). A site's number counts its element's sites in the structure's order.", "The gradients are those of the magnetic state, whose order, uneven filling of the orbitals or slight distortion can give a site a gradient or an asymmetry that the structure's symmetry forbids. Where it makes a site's atoms differ, the largest is given. An NQR line leaves out the hyperfine field of that order, which would split it.", "The remaining notes are on the crystal's structure and ground state.", "In our tests on oxides, the gap in r²SCAN with a U missed measured ones by 0.5 eV on average, and was about as often too wide as too narrow.", "r²SCAN+U can choose the wrong magnetic order, or give one to a crystal that really has none."], "caution": "Some of these results are doubtful; see the notes after them.", "structure": {"cell": {"a": 7.364, "b": 7.393, "c": 7.298, "beta": 119.11}, "sites": [["Co", "2a", 0, 0, 0], ["Ti", "4e", 0.267, 0.2231, 0.791], ["P", "4e", 0.2463, 0.6239, 0.9963], ["O", "4e", 0.0574, 0.7495, 0.4081], ["O", "4e", 0.2235, 0.0027, 0.3182], ["O", "4e", 0.2327, 0.1629, 1.0039], ["O", "4e", 0.2576, 0.5111, 0.1775], ["O", "4e", 0.4411, 0.7401, 0.0746]], "relaxed_in": "r²SCAN+U (U = 2.3 eV on Co and 1.4 eV on Ti)", "starting_structure": "a calculated one from the Materials Project"}, "values": {"sites": {"Co": {"Vzz_1e21_V_per_m2": 9.0, "asymmetry": 0.9, "Vzz_axis": "at 47° to its shortest bond (to O)", "isotope": "59Co", "quadrupole_coupling_size_MHz": 91.4, "highest_NQR_line_MHz": 17.9}, "Ti": {"Vzz_1e21_V_per_m2": -5.57, "asymmetry": 0.42, "isotope": "49Ti", "quadrupole_coupling_size_MHz": 33.3, "highest_NQR_line_MHz": 7.0}, "P": {"Vzz_1e21_V_per_m2": 0.69, "asymmetry": 0.13}, "O1": {"Vzz_1e21_V_per_m2": 9.65, "asymmetry": 0.53, "isotope": "17O", "quadrupole_coupling_size_MHz": 5.98, "highest_NQR_line_MHz": 1.71}, "O2": {"Vzz_1e21_V_per_m2": 9.43, "asymmetry": 0.48, "isotope": "17O", "quadrupole_coupling_size_MHz": 5.84, "highest_NQR_line_MHz": 1.68}, "O3": {"Vzz_1e21_V_per_m2": -2.19, "asymmetry": 0.38, "isotope": "17O", "quadrupole_coupling_size_MHz": 1.35, "highest_NQR_line_MHz": 0.395}, "O4": {"Vzz_1e21_V_per_m2": 9.39, "asymmetry": 0.03, "isotope": "17O", "quadrupole_coupling_size_MHz": 5.81, "highest_NQR_line_MHz": 1.74}, "O5": {"Vzz_1e21_V_per_m2": 9.77, "asymmetry": 0.16, "isotope": "17O", "quadrupole_coupling_size_MHz": 6.05, "highest_NQR_line_MHz": 1.8}}}, "ground_state": {"method": "r²SCAN+U", "program": "dft", "energy_above_hull_meV_per_atom": 0, "magnetic_order": "ferromagnetic", "kind_of_order_is_decided_in_this_method": false}, "notes_on_the_results": {"notes": ["By Löwdin's projections, Co's d orbitals hold 7.20 electrons, and dxy + dx²−y² − (dxz + dyz)/2 − dz² is +0.30, with z along the axis of Vzz. These counts move charge from anions to cations, so they compare only between sites with like neighbours, and to about 0.03 electron. A positive imbalance makes Vzz more positive, but uneven p orbitals, which aren't counted, often outweigh it.", "Where the asymmetry is near 1, Vzz's sign and axis say little.", "The remaining notes are on the crystal's structure and ground state.", "The magnetic order is undecided, since the lowest states are too close to rank with confidence.", "The electrons with a U may settle in several states, and this is the lowest that a search found in this cell."]}, "run_times": {"this_property": ["r²SCAN+U single point with electric field gradients (30 atoms, 5×5×5 k-mesh, spin-polarised): 37 s on 16 vCPUs (AMD EPYC).", "r²SCAN+U single point (30 atoms, 5×5×5 k-mesh, spin-polarised): 47 s on 16 vCPUs (AMD EPYC).", "Together these used 22 vCPU-minutes."]}}